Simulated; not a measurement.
{"formula": "BaGd2NiO5", "space_group": "Immm", "property": "altermagnetism and spin splitting", "method": {"name": "r²SCAN+U (U = 2.4 eV on Ni)", "program": "dft", "known_error": "Its classing of a given order agreed with a second analysis for all 137 antiferromagnets in our tests, so it is as sure as the calculated order and structure."}, "notes": ["The remaining notes are on the crystal's structure and ground state.", "In our tests on oxides, the gap in r²SCAN with a U missed measured ones by 0.5 eV on average, and was about as often too wide as too narrow.", "r²SCAN+U can choose the wrong magnetic order, or give one to a crystal that really has none."], "values": {"is_altermagnet": false, "largest_spin_moment_within_a_sphere_μB": 6.86}, "structure": {"cell": {"a": 3.799, "b": 5.823, "c": 11.474}, "sites": [["Ba", "2a", 0, 0, 0], ["Gd", "4j", 0.5, 0, 0.2969], ["Ni", "2c", 0.5, 0.5, 0], ["O", "2d", 0.5, 0, 0.5], ["O", "8l", 0, 0.2408, 0.3527]], "relaxed_in": "r²SCAN+U (U = 2.4 eV on Ni)", "starting_structure": "a measured one from the Crystallography Open Database"}, "ground_state": {"method": "r²SCAN+U", "program": "dft", "energy_above_hull_meV_per_atom": 0, "magnetic_order": "antiferromagnetic"}, "notes_on_the_results": {"notes": ["In the calculated order, Ni spins are opposed in all of the Ni–Ni pairs at 3.80 Å. In the calculated order, Gd spins are opposed in half of the Gd–Gd pairs at 3.64 Å and in all at 3.80 Å. The real crystal's pattern can be another.", "It isn't an altermagnet, since a translation takes one spin's atoms to the other's, which makes the two spins' bands the same at every k-point. None of the orders that were searched is one."]}}